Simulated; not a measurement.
{"formula": "CeRhAs", "space_group": "Pnma", "property": "relaxed structure and ground state", "method": {"name": "MS2", "program": "VASP 6.6.1", "in_general": "The crystal is relaxed with density functional theory in VASP, a plane-wave PAW code, using MS2, a meta-GGA functional, with spin. DFT starts from a learned potential's guess (PET-MAD or PET-OMat) where that lies near the starting structure, and from the starting structure too where the guess goes far. A few collinear magnetic orders are tried wherever a moment survives, and the relaxation keeps the starting symmetry unless such an order lowers it. All this is at 0 K, for perfectly ordered crystals, without zero-point energy, spin–orbit coupling, a Hubbard U or long-range dispersion forces. VASP gives the energies, forces and stresses, and our own optimiser moves the atoms and the cell, with the stress corrected for the finite cutoff. In our tests, runs on one structure settled in states up to 0.17 eV per atom apart, and volumes were up to 8% too small."}, "notes": ["Ce's 4f electrons are in the valence. Functionals often place such levels poorly, and we haven't tested MS2 on them."], "structure": {"cell": {"a": 7.06, "b": 4.33, "c": 7.412}, "sites": [["Ce", "4c", -0.0062, 0.25, 0.2082], ["Rh", "4c", 0.2133, 0.25, 0.5786], ["As", "4c", 0.2994, 0.25, 0.9089]], "relaxed_in": "MS2", "starting_structure": "a measured one from the Crystallography Open Database", "before_relaxation": {"space_group": "Pnma", "cell": {"a": 7.535, "b": 4.308, "c": 7.365}, "sites": [["Ce", "4c", 0.0018, 0.25, 0.2278], ["Rh", "4c", 0.2212, 0.25, 0.5758], ["As", "4c", 0.2639, 0.25, 0.9125]]}}, "values": {"volume_Å3_per_atom": 18.88, "density_g_per_cm3": 9.32, "formation_energy_eV_per_atom": -1.127, "band_gap_eV": 0.0, "magnetic_order": "none"}, "measured": ["Measured at an unlisted temperature: a = 7.535 Å, b = 4.308 Å and c = 7.365 Å (Journal of Alloys and Compounds 313, 5, 2000; COD 1521878). The relaxed volume is 5.2% smaller. In the measured cell, the relaxed fractional coordinates put every atom within 0.27 Å of its measured place. One Ce atom's 2 nearest Ce in the measured crystal lie at a mean of 3.78 Å, and in the relaxed one the same atoms lie at a mean of 3.58 Å. Either the calculation or the measurement may be at fault, since published coordinates are often much less sure than the cell."], "notes_on_the_results": {"notes": ["Relaxed CeRhAs: space group Pnma, 12 atoms in the primitive cell, 18.88 Å³ per atom, 9.32 g/cm³", "Neighbours: Ce has 6 Rh at 2.90 to 3.15 Å, 6 As at 3.01 to 3.15 Å and 4 Ce (2 at 3.58 and 2 at 3.77 Å) [CeAs₆ octahedron, angles 76 to 105°]. Rh has 4 As (2 at 2.51, 1 at 2.52 and 1 at 2.92 Å) and 6 Ce at 2.90 to 3.15 Å. As has 4 Rh (2 at 2.51, 1 at 2.52 and 1 at 2.92 Å) and 6 Ce at 3.01 to 3.15 Å. The shortest Rh–Rh distance is 3.89 Å.", "DFT ends in this structure both from the starting structure and from a learned potential's guess.", "Formation energy: −1.127 eV per atom, from fcc Ce (space group Fm-3m), fcc Rh (space group Fm-3m) and grey As (space group R-3m).", "Magnetism: no moments. No lower state came from starting with parallel spins.", "Band gap (MS2): none, as the valence and conduction bands overlap, by at least 0.06 eV. The density of states at the Fermi level, averaged over about 0.1 eV, is 0.25 per eV per atom."]}, "run_times": {"this_calculation": ["VASP, MS2 single point, 4 runs (12 atoms, light settings): from 8.9 min (24 k-points, spin-polarised) to 15 min (108 k-points, spin-polarised) on 4 vCPUs (AMD EPYC), summing to 45 min.", "VASP, MS2 single point (12 atoms, 224 k-points): 11 min on 16 vCPUs (AMD EPYC).", "The learned potential PET-OMat, finite-difference Hessian to precondition DFT's relaxation, 4 runs (12 atoms): 12 to 15 s each on 4 vCPUs (AMD EPYC), summing to 52 s.", "VASP, MS2 relaxation, 4 runs (12 atoms): from 6.3 min (45 k-points, 3 steps) to 26 min (90 k-points, 11 steps) on 16 vCPUs (AMD EPYC), summing to 63 min.", "VASP, MS2 single point with band energies (12 atoms, 192 k-points, bands at 449 k-points): 93 min on 16 vCPUs (AMD EPYC).", "Together these used 48 vCPU-hours."]}}